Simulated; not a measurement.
{"formula": "Cu2Al2Se3S", "space_group": "C2", "property": "point defect", "of": {"defect": "S on Se's site", "site": ["Se", "4c", 0.2502, 0.7341, 0.7502]}, "method": {"name": "r²SCAN supercell at one k-point, searched from several starting structures in PBEsol, corrected for its size, and set against HSE06's band edges", "program": "VASP 6.6.1, with our DFT code for the band edges and the permittivity, and pydefect 0.10.1 for the correction", "known_error": "This sort of defect wasn't checked systematically, but donors' levels deeper than 0.1 eV were 0.4 eV from measured ones on average, and anion vacancies' 0.6 eV; formation energies were 0.5 eV off for Schottky and Frenkel pairs, nearly all in halides, and a like calculation of neutral oxygen vacancies was 0.8 eV off."}, "notes": ["An electron that might trap itself beside it wasn't sought. Only the nearest neighbours are listed, so longer bonds may be left out. HSE06 often makes so wide a gap too narrow, by a few tenths of an eV or, in the widest, by over 2 eV, so levels may lie further from one edge or both than is given, and one just inside the true gap may be missed. The edges' error also passes into the formation energies of charged states, and of those with a shallow or localised carrier.", "The remaining notes are on the crystal's structure and ground state.", "r²SCAN puts Cu's and Ag's filled d levels too high, so such a compound's gap is typically 0.6 to 1.1 eV too narrow, and can close."], "structure": {"cell": {"a": 12.183, "b": 5.52, "c": 5.516, "beta": 116.53}, "sites": [["Cu", "4c", 0.1179, 0, 0.8519], ["Al", "4c", 0.1227, 0.4793, 0.3787], ["Se", "2a", 0, 0.7332, 0], ["Se", "4c", 0.2502, 0.7341, 0.7502], ["S", "2b", 0, 0.2471, 0.5]], "relaxed_in": "r²SCAN", "starting_structure": "a calculated one from the Open Quantum Materials Database"}, "values": {"host_band_gap_eV": 2.46, "stable_charges": [0], "transition_levels": [], "formation_energy_with_fermi_level_at_valence_band_top_eV": {"0": 0.06, "-1": 3.06, "-2": 5.43}, "formation_energy_with_fermi_level_in_mid_gap_eV": 0.06, "growth_for_these_energies": {"favours_the_defect": "most", "chemical_potentials_from_elements_at_0_K_eV": {"S": -0.43, "Se": 0.0}, "in_equilibrium_with": ["solid CuAlS₂ from the Materials Project"]}}, "ground_state": {"method": "r²SCAN", "program": "our DFT code", "energy_above_hull_meV_per_atom": 4, "magnetic_order": "none"}, "notes_on_the_results": {"notes": ["Charges from +2 to −2 were calculated, in a supercell of 48 atoms whose images lie 10.3 Å apart. There, at one mean-value k-point, away from Γ, VASP relaxed 16 defect structures with PBEsol, and then, with r²SCAN, the best at each charge that the defect held. A relaxation stops, often at its first step in the second functional, once it is predicted to gain under 4 meV more in the first or 8 meV in the second, and that gain is counted. One that runs out of steps may have up to 50 meV left. The size correction (after Kumagai and Oba) uses a static permittivity of 8.5 to 8.9 by axis. Of two sites it is on the one that is lowest at a charge of 0, by 0.03 eV in PBEsol. Its other charges were started only there, and on another site its levels may differ.", "Aligned by the mean electrostatic potential, HSE06's valence-band top lies 0.73 eV below r²SCAN's, and its conduction-band bottom 0.06 eV above r²SCAN's, whose gap is 1.68 eV with the supercell's settings. Unless it is said below, a deep level stays put while those edges move, so its depth changes by that edge's shift.", "The defect is neutral at every Fermi level, with no level in the gap. No negative state was found to be stable in the gap (though the crossing (0/−2) lies only 0.22 eV inside the conduction band).", "At a charge of 0, it has 2 Al at 2.29 Å and 2 Cu at 2.31 Å, where Se had 2 Al at 2.39 Å and 2 Cu at 2.43 Å.", "At a charge of −2 it or the atoms near it can rearrange, but the best such structure that was found misses being stable by 0.44 eV where it comes nearest: it has 2 Al at 2.22 to 2.36 Å and 2 Cu at 2.28 to 2.35 Å, where Se had 2 Al at 2.39 Å and 2 Cu at 2.43 Å, and one Cu atom has moved 1.2 Å off its site.", "These energies put the crystal 4 meV per atom above its competing phases of other formulas, which is within the functional's error, so it is taken as level with them, which narrows the chemical potentials' range or fixes them."]}, "run_times": {"this_property": ["Our DFT code, r²SCAN single point (8 atoms, 60 k-points): 9 s on 4 vCPUs (Intel Xeon).", "Our DFT code, HSE06 single point with band energies (8 atoms, 60 k-points, bands at 2 k-points): 64 s on 16 vCPUs (AMD EPYC).", "Our DFT code, r²SCAN single point with band energies (8 atoms, 135 k-points, bands at 4 k-points): 18 s on 4 vCPUs (Intel Xeon 6975P-C).", "Our DFT code, r²SCAN DFPT Γ-point phonons, permittivity and Born charges with their ground state (8 atoms, 96 k-points, further k-points of its own for the field's response): 1.9 min on 4 vCPUs (AMD EPYC 9R45).", "pydefect, finite-size charge corrections, 15 runs: 2 to 3 s each on 4 vCPUs (AMD EPYC), summing to 31 s.", "Its runs, timed or not, include those on the perfect crystal, and any on an element, but not those behind its hull of competing phases."]}}